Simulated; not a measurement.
{"formula": "TbInO3", "space_group": "P6_3cm", "property": "the band gap in the modified Becke–Johnson potential, a semilocal stand-in for a hybrid", "method": {"name": "the mBJ potential, starting from the crystal as relaxed in r²SCAN", "program": "VASP 6.6.1", "run_in": "mBJ", "in_general": "Tran and Blaha's potential (2009) is made for gaps. It is self-consistent on the ground state's structure and magnetic order, without spin–orbit coupling. In our tests against measured gaps, it erred by 0.2 eV without bias for 29 common s–p semiconductors, where r²SCAN was 0.55 too low. mBJ averaged 0.7 too low for wide-gap insulators, 0.4 for empty d shells and 1.3 for copper(I). Open d shells can be far off. VASP gives the potential and its levels, and our own scripts find the band edges.", "caveats": ["The authors of mBJ fitted its two parameters to the measured band gaps of 23 solids, and this crystal may have been among them.", "Our PAW files hold the 4f electrons of Tb in the core, as those of a trivalent ion, so its 4f moments and levels are left out unless a method treats that shell by name."]}, "structure": {"cell": {"a": 6.312, "c": 12.279}, "sites": [["Tb", "2a", 0, 0, 0], ["Tb", "4b", "1/3", "2/3", 0.0374], ["In", "6c", 0.3335, 0, 0.2712], ["O", "2a", 0, 0, 0.3027], ["O", "4b", "1/3", "2/3", 0.2429], ["O", "6c", 0.3053, 0, 0.1004], ["O", "6c", 0.3626, 0, 0.4402]], "relaxed_in": "r²SCAN", "starting_structure": "a measured one from the Crystallography Open Database"}, "values": {"band_gap_in_mBJ_in_eV": 3.76, "excess_of_the_least_direct_gap_over_the_band_gap_in_mBJ_in_eV": 0.21}, "notes_on_the_results": {"notes": ["Band gap in mBJ, by VASP, on the structure that r²SCAN gave: 3.76 eV, indirect, from a point near k = (0.38, 0, 0) to Γ. The least direct gap is 3.97 eV, at Γ. Here k is in the reciprocal axes of the conventional cell.", "The potential's strength c, which follows from the cell's mean of |∇ρ|/ρ, is 1.41. Becke and Johnson's own potential has c = 1.", "Band gap in r²SCAN itself, by our DFT code in the ground state: 2.59 eV, indirect, from a point near k = (0.38, 0, 0) to Γ."]}, "run_times": {"this_calculation": ["VASP, mBJ ground state and band-edge search (30 atoms, 32 k-points): 21 min on 16 vCPUs (AMD EPYC)."]}}